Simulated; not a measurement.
{"formula": "TaTe2Cl2", "space_group": "C2/m", "property": "relaxed structure and formation energy", "method": {"name": "r²SCAN+rVV10", "program": "dft", "known_error": "On layered crystals in our tests, it missed measured formation enthalpies by 0.08 eV per atom and volumes by 1.9% on average. Its competing phases and elements may have used any of our builds. Put on one zero, their energies agreed within 0.13 meV per atom in nine of ten, but about one magnetic run in fifty ended in another state."}, "notes": ["The values with spin–orbit coupling rest on a further run, with no atom moved. All the others leave it out.", "The hull is built from a list of measured and predicted phases of these elements, in the same method. Most of those were relaxed by a learned potential and then loosely by DFT, which in a few left the potential's cell as it was.", "In our tests the cohesive energies of 22 transition metals missed by 0.4 eV per atom on average, and a compound carries its elements' errors in proportion.", "A label such as Te1 counts that element's sites, in the structure's order.", "The formation energy is relative to bcc Ta, trigonal Te and Cl₂ molecules.", "Our list of phases has no other structure of this formula, so none was compared."], "caution": "Some of these results are doubtful; see the notes after them.", "values": {"formation_energy_eV_per_atom": -0.848, "energy_above_hull_meV_per_atom": 121, "cohesive_energy_eV_per_atom": 4.04, "band_gap_eV": 0.13, "gap_is_direct": false, "least_direct_gap_eV": 0.16, "density_g_per_cm3": 6.07, "volume_Å3_per_atom": 27.73, "magnetic_order": "none", "formation_energy_with_spin_orbit_eV_per_atom": -0.842, "band_gap_with_spin_orbit_eV": 0.18, "least_direct_gap_with_spin_orbit_eV": 0.2, "dimensions_of_bonding": 2, "is_polar": false, "nearest_neighbours_Å": {"Ta–Cl": 2.6, "Te–Te": 2.67}, "neighbours": {"Ta": "4 Cl (2 at 2.60 and 2 at 2.65 Å), 4 Te at 2.84 Å and 1 Ta at 3.10 Å", "Te1": "1 Te at 2.67 Å and 2 Ta at 2.84 Å", "Te2": "2 Te at 2.67 and 3.09 Å and 2 Ta at 2.84 Å", "Cl": "2 Ta at 2.60 and 2.65 Å (110° apart)"}, "lowest_mixture_of_other_formulas": [{"formula": "TaTe4", "space_group": "P4/ncc", "share_of_atoms": 0.481, "formation_energy_eV_per_atom": -0.297, "structure_is_from": "the Materials Project"}, {"formula": "TaCl5", "space_group": "C2/m", "share_of_atoms": 0.356, "formation_energy_eV_per_atom": -1.654, "structure_is_from": "the Materials Project"}, {"formula": "Ta3TeCl7", "space_group": "P-3m1", "share_of_atoms": 0.163, "formation_energy_eV_per_atom": -1.455, "structure_is_by_analogy": true}], "energy_above_that_mixture_meV_per_atom": 121}, "structure": {"cell": {"a": 6.403, "b": 11.956, "c": 7.902, "beta": 113.54}, "sites": [["Ta", "4g", 0, 0.1298, 0], ["Te", "4i", 0.124, 0, 0.3262], ["Te", "4i", 0.4042, 0, 0.1514], ["Cl", "8j", 0.2172, 0.217, 0.8073]], "relaxed_in": "r²SCAN+rVV10", "before_relaxation": {"source": "a guess, made by putting other elements into a structure that a learned potential had relaxed, and scaling its cell", "space_group": "C2/m", "cell": {"a": 6.868, "b": 11.924, "c": 7.755, "beta": 110.91}, "sites": [["Ta", "4g", 0, 0.1217, 0], ["Te", "4i", 0.118, 0, 0.3098], ["Te", "4i", 0.3472, 0, 0.1187], ["Cl", "8j", 0.2313, 0.2095, 0.7879]]}}, "notes_on_the_results": {"notes": ["DFT reaches this structure both by itself and after a learned potential has taken the relaxation's first steps. No distortion of lower symmetry was looked for, except any that an order of spins or orbitals brings, so the crystal may be unstable against one.", "With a gap as narrow as this crystal's, r²SCAN+rVV10 can put the wrong valley lowest, as it does in Ge.", "Through its 4 Te and 4 Cl, Ta shares a face with 1 Ta, and edges with 2 Ta.", "The strongest bonds, judged by their lengths, form layers, and the shortest contact between those is Te–Te at 3.68 Å.", "No lower state came from starting with parallel or opposed spins.", "The band gap is indirect, from the zone-boundary point k = (0, 1, 0.5) to a point near k = (0.25, 0.98, 0.33). At their nearest, the two edges' k-points lie 0.25 Å⁻¹ apart. The least direct gap lies at a point near k = (0.23, 0.96, 0.3). Here k is in the reciprocal axes of the conventional cell.", "Spin–orbit coupling changes the gap by at most a third, and on average narrows the direct gaps by under a third of the least one, so the bands are taken not to be inverted by it.", "In r²SCAN+rVV10, a gap as narrow as this crystal's is often half the real one, or less."]}, "run_times": {"relaxation_and_ground_state": ["The learned potential PET-MAD, first guess at the structure, which DFT may not use (10 atoms): 17 s on 4 vCPUs (Intel Xeon).", "r²SCAN+rVV10 single point, 6 runs (10 atoms): from 10 s (60 k-points, light settings) to 26 s (60 k-points, spin-polarised, light settings) on 4 vCPUs (Intel Xeon), summing to 98 s.", "r²SCAN+rVV10 single point, 2 runs (10 atoms, 192 k-points): 7 to 19 s each on 16 vCPUs (Intel Xeon).", "r²SCAN+rVV10 relaxation, 3 runs (10 atoms): from 7 s (180 k-points, 2 steps) to 17 s (40 k-points, 6 steps) on 16 vCPUs, summing to 37 s.", "r²SCAN+rVV10 relaxation (10 atoms, 3×3×3 k-mesh, 7 steps): 17 s on 4 vCPUs (Intel Xeon).", "r²SCAN+rVV10 single point with band energies, 2 runs (10 atoms, 100 k-points): 7 s (bands at 61 k-points) and 36 s (bands at 168 k-points) on 16 vCPUs (Intel Xeon).", "r²SCAN+rVV10 single point with band energies, 2 runs (10 atoms, 100 k-points, bands at 15 k-points): 18 s each on 4 vCPUs (Intel Xeon).", "r²SCAN+rVV10+SOC single point with band energies, 2 runs (10 atoms, 60 k-points): 18 s (bands at 14 k-points) and 68 s (with a search for the band edges over many further k-points) on 16 vCPUs (Intel Xeon).", "Together these used 62 vCPU-minutes."]}}